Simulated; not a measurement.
{"formula": "LaPdIn", "space_group": "P-62m", "property": "Raman spectrum", "method": {"name": "harmonic modes at Γ, from force constants by perturbation theory in r²SCAN", "program": "The DFT code, with our own scripts for the modes and their symmetries", "known_error": "In our tests on 8 metals, half of 23 measured Raman lines were met within 2.1%, but three were 13 to 15% off."}, "notes": ["The lines' areas aren't calculated.", "The k-points can move a metal's low modes far: in our tests a denser mesh raised one by half in one metal, and made a large imaginary one real in another."], "caution": "Some of these results are doubtful; see the notes after them.", "values": {"lines_allowed_by_symmetry": 10, "strongest_line_cm-1": null, "strongest_line_percent_of_area": null, "strongest_line_efficiency_1e-9_per_cm_per_sr": null, "total_efficiency_1e-9_per_cm_per_sr": null, "lines": [{"frequency_cm-1": 62, "symmetry": "E′", "kinetic_energy_and_motion": "Pd 58%, In 29%"}, {"frequency_cm-1": 81, "symmetry": "E″", "kinetic_energy_and_motion": "La 95%"}, {"frequency_cm-1": 81, "symmetry": "A1′", "kinetic_energy_and_motion": "La 72%, In 28%"}, {"frequency_cm-1": 83, "symmetry": "E′", "kinetic_energy_and_motion": "Pd 49%, La 33%, In 18%"}, {"frequency_cm-1": 92, "symmetry": "E′", "kinetic_energy_and_motion": "Pd 58%, La 42%"}, {"frequency_cm-1": 95, "symmetry": "E′", "kinetic_energy_and_motion": "Pd 70%, La 18%"}, {"frequency_cm-1": 108, "symmetry": "E″", "kinetic_energy_and_motion": "In 95%"}, {"frequency_cm-1": 125, "symmetry": "E′", "kinetic_energy_and_motion": "In 56%, Pd 29%"}, {"frequency_cm-1": 132, "symmetry": "E′", "kinetic_energy_and_motion": "In 52%, La 41%"}, {"frequency_cm-1": 144, "symmetry": "A1′", "kinetic_energy_and_motion": "In 72%, La 28%"}], "optical_modes_by_where_symmetry_allows_them": {"Raman": "2A1′ + 2E″", "infrared": "3A2″", "Raman and infrared": "6E′", "neither Raman nor infrared": "A1″ + 2A2′"}}, "structure": {"cell": {"a": 7.789, "c": 4.147}, "sites": [["La", "3f", 0.4146, 0, 0], ["Pd", "1a", 0, 0, 0], ["Pd", "2d", "1/3", "2/3", 0.5], ["In", "3g", 0.7552, 0, 0.5]], "relaxed_in": "r²SCAN", "starting_structure": "a calculated one from the Open Quantum Materials Database"}, "ground_state": {"method": "r²SCAN", "program": "dft", "energy_above_hull_meV_per_atom": 0, "magnetic_order": "none"}, "notes_on_the_results": {"notes": ["In r²SCAN the crystal has no gap, so any laser would be in resonance.", "A separate calculation of its harmonic spectrum, by frozen waves, found no imaginary mode at its own wavevectors."]}, "run_times": {"this_property": ["r²SCAN DFPT Γ-point phonons with their ground state (9 atoms, 588 k-points): 22 min on 16 vCPUs (AMD EPYC)."]}}